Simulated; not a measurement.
{"formula": "CaNiZnSi2", "space_group": "I-4m2", "property": "surface energy and work function", "of": {"face": "(1 0 1)", "terminations": ["half a plane of Ca, with Ni at 0.93 Å beneath it as cut", "half a plane of Ca, with Zn at 0.93 Å beneath it as cut"]}, "method": {"name": "r²SCAN on a slab", "program": "dft", "known_error": "In our r²SCAN tests, work functions were 0.2 eV too low on average and up to 0.7 (37 faces of 16 crystals), and five elements' mean surface energies within 21% of measurement; compounds' are untested."}, "notes": ["The slab has no spin, so any moment that Ni would take up at the face is left out.", "The surface stress is rough: in our test on one face of a metal, it went from 0.8 to 1.9 N/m with the mesh and the thickness.", "The cut leaves half of one plane on each side, and a face that ends in a whole plane can have very different values.", "The cut breaks 18.5 Ca–Si (3.07 Å), 9.2 Ca–Ni (3.21 Å), 9.2 Ca–Zn (3.21 Å), 9.2 Ni–Zn (2.83 Å), 4.6 Ni–Si (2.40 Å) and 4.6 Zn–Si (2.40 Å) bonds per nm², for the two new faces together.", "The slab's two sides differ, so its energy and stress are their means, and any pair of numbers is in the order of the terminations.", "The slab is bare and stoichiometric. A learned potential (PET-OMat) chose its cut and starting positions, from which r²SCAN relaxed it, with its middle held. A reconstruction may have been missed, and no other thickness was tried."], "values": {"mean_surface_energy_J_per_m2": 1.3, "work_function_eV": [2.82, 2.6], "mean_tensile_surface_stress_averaged_over_directions_N_per_m": 0.6, "outer_atoms_move_out_from_slab_middle_A": [{"Ca": -0.14}, {"Ca": -0.21}]}, "structure": {"cell": {"a": 4.008, "c": 10.046}, "sites": [["Ca", "2a", 0, 0, 0], ["Ni", "2c", 0, 0.5, 0.25], ["Zn", "2d", 0, 0.5, 0.75], ["Si", "4e", 0, 0, 0.3814]], "relaxed_in": "r²SCAN", "starting_structure": "a calculated one from the Open Quantum Materials Database", "slab": {"atoms": 40, "thickness_A": 14.9, "surface_cell": {"a": 5.77, "b": 8.02, "gamma": 69.7}}}, "ground_state": {"method": "r²SCAN", "program": "dft", "energy_above_hull_meV_per_atom": 31, "magnetic_order": "none"}, "notes_on_the_results": {"notes": ["Another cut of this face gives 1.28 J/m², as the mean of its two sides."]}, "run_times": {"this_property": ["The learned potential PET-OMat, first guess at the structure, which DFT may not use (5 atoms): 10 s on 4 vCPUs (AMD EPYC).", "The learned potential PET-OMat, screening and relaxations of candidate slabs, 3 runs (at most 112 atoms): from 36 s (1 face) to 3.4 min (13 faces) on 16 vCPUs (AMD EPYC), summing to 4.6 min.", "r²SCAN relaxation in a fixed cell, 7 runs (cell with vacuum): from 28 s (15 atoms, 81 k-points, 4 steps) to 2.0 min (40 atoms, 35 k-points, 5 steps) on 16 vCPUs (Intel Xeon), summing to 7.7 min.", "r²SCAN single point, 10 runs: from 36 s (15 atoms, 196 k-points, cell with vacuum) to 2.9 min (40 atoms, 70 k-points, cell with vacuum) on 16 vCPUs (Intel Xeon), summing to 12 min.", "r²SCAN single point, 3 runs (5 atoms): from 72 s (3,528 k-points) to 2.4 min (2,700 k-points) on 4 vCPUs (Intel Xeon), summing to 4.8 min.", "Together these used 6.8 vCPU-hours.", "These runs were for 7 cuts of its faces together."]}}